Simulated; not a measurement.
{"formula": "Li2O2", "space_group": "P-6m2", "property": "Seebeck coefficient against doping and temperature", "of": {"carriers": "holes"}, "method": {"name": "Boltzmann equation at a constant relaxation time, on r²SCAN's bands with spin–orbit coupling", "program": "The DFT code and BoltzTraP2 26.3.1", "known_error": "In our only tests with gaps over 1 eV in r²SCAN, on three oxides and TiCoSb, whose gaps reach 2.2 eV, it fell short of all 14 measured coefficients, typically by a third."}, "notes": ["BoltzTraP2 interpolated the bands from 319 k-points that symmetry leaves distinct, and misses further points near the edges by about 1 meV.", "Each mass is that of one parabolic band with as many holes and the same conductivity or Seebeck coefficient.", "The values without an axis are for grains of all orientations side by side.", "While one sign of carrier conducts, the coefficient depends on how the relaxation time changes with energy, and not on its length. The second set of values has scattering in proportion to the density of states, which in doped crystals missed measurements by more, nearly always falling short, and sometimes had the wrong sign.", "Doping only moves the Fermi level in the static crystal's bands, which is crude at 10²¹ per cm³. Phonon drag and polarons are left out, and whether the crystal can be so doped or so heated isn't calculated.", "The remaining notes are on the crystal's structure and ground state.", "The gap in r²SCAN is typically 20 to 30% too narrow, by our tests."], "caution": "Some of these results are doubtful; see the notes after them.", "structure": {"cell": {"a": 3.096, "c": 3.94}, "sites": [["Li", "1a", 0, 0, 0], ["Li", "1d", "1/3", "2/3", 0.5], ["O", "2i", "2/3", "1/3", 0.1934]], "relaxed_in": "r²SCAN", "starting_structure": "a calculated one from the Alexandria database"}, "values": {"net_doping_per_cm3": [1e+18, 1e+19, 1e+20, 1e+21], "seebeck_coefficient_microvolt_per_K": {"300 K": [682, 484, 291, 121], "600 K": [780, 582, 385, 197], "900 K": [837, 639, 441, 249]}, "seebeck_coefficient_with_scattering_by_density_of_states_microvolt_per_K": {"300 K": [597, 401, 220, 86], "600 K": [716, 518, 323, 147], "900 K": [775, 577, 380, 193]}, "seebeck_coefficient_by_axis_microvolt_per_K": {"a": {"300 K": [685, 487, 295, 124], "600 K": [784, 586, 389, 201], "900 K": [842, 644, 446, 254]}, "c": {"300 K": [679, 481, 287, 118], "600 K": [776, 577, 380, 193], "900 K": [832, 633, 436, 243]}}, "conductivity_over_relaxation_time_1e18_per_ohm_m_s": {"300 K": [0.0099, 0.099, 0.99, 10], "600 K": [0.01, 0.1, 1.0, 10], "900 K": [0.01, 0.1, 1.0, 9.9]}, "conductivity_over_relaxation_time_by_axis_1e18_per_ohm_m_s": {"a": {"300 K": [0.0075, 0.075, 0.75, 7.9], "600 K": [0.0078, 0.078, 0.79, 8.0], "900 K": [0.008, 0.08, 0.8, 8.0]}, "c": {"300 K": [0.015, 0.15, 1.5, 14], "600 K": [0.014, 0.14, 1.4, 14], "900 K": [0.014, 0.14, 1.4, 14]}}, "fermi_level_below_the_valence_band_top_eV": {"300 K": [-0.13, -0.07, -0.01, 0.09], "600 K": [-0.32, -0.2, -0.08, 0.06], "900 K": [-0.54, -0.36, -0.18, 0.01]}, "conductivity_mass_in_electron_masses": {"300 K": [2.8, 2.8, 2.8, 2.8], "600 K": [2.8, 2.8, 2.8, 2.8], "900 K": [2.8, 2.8, 2.8, 2.8]}, "seebeck_mass_in_electron_masses": {"300 K": [4.3, 4.3, 4.4, 4.6], "600 K": [4.6, 4.6, 4.6, 4.7], "900 K": [4.8, 4.8, 4.8, 4.8]}, "highest_power_factor_over_relaxation_time_1e10_W_per_m_K2_s": {"300 K": 15, "600 K": 39, "900 K": 62}, "doping_at_that_power_factor_per_cm3": {"300 K": 1e+21, "600 K": 1e+21, "900 K": 1e+21}, "seebeck_coefficient_at_that_power_factor_microvolt_per_K": {"300 K": 124, "600 K": 197, "900 K": 249}, "gap_of_these_bands_eV": 2.34}, "ground_state": {"method": "r²SCAN", "program": "dft", "energy_above_hull_meV_per_atom": 31, "magnetic_order": "none"}, "notes_on_the_results": {"notes": ["The bands have a gap of 2.34 eV, against a gap of 2.35 eV without spin–orbit coupling.", "Within 0.3 eV of their top, the valence bands have maxima at Γ (one valley) and at Γ (one valley, 0.03 eV lower).", "The highest power factor is sought among the dopings of 10¹⁷ to 10²¹ per cm³ that give the coefficient the carriers' own sign, and leave the Fermi level within 0.5 eV of the gap. At 600 and 900 K it is still rising at one of those limits.", "The remaining notes are on the crystal's structure and ground state.", "The crystal lies 31 meV per atom above another structure of this formula, one from the Materials Project in space group P6_3/mmc."]}, "run_times": {"this_property": ["r²SCAN+SOC single point with band energies, 3 runs (4 atoms, 384 k-points): from 10 s (bands at 114 k-points) to 12 s (bands at 158 k-points) on 4 vCPUs (Intel Xeon), summing to 32 s.", "BoltzTraP2, band interpolation and Boltzmann transport (4 atoms, 6 bands, 319 irreducible k-points): 15 s on 4 vCPUs (Intel Xeon).", "BoltzTraP2, band interpolation and search for valleys (4 atoms, 6 bands, 319 irreducible k-points): 10 s on 4 vCPUs (Intel Xeon).", "Together these used 3.8 vCPU-minutes."]}}